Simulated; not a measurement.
{"formula": "RhPt12Cu3", "space_group": "P4/mmm", "property": "Bader charges", "method": {"name": "r²SCAN, with Bader's analysis of the density", "program": "our DFT code", "known_error": "In our tests on over 100 crystals, our DFT code's and VASP's mean charges of an element differed by 0.01 e in the median, and by about 0.3 e at most, in perchlorates, where our DFT code's match a calculation with all the electrons."}, "notes": ["Sites are numbered by element in the order of the structure's list, and are given only where an element's atoms differ by 0.05 e or more.", "A Bader charge is not an oxidation state: in a salt it's usually smaller, and in an alloy it also counts how the atoms share the space.", "Our own script averages the atoms' charges, and gives any maximum of the density on a bond between two like atoms of a non-metal or metalloid to those atoms.", "Electrons between the atoms, as in an electride, count as an atom's unless the density has a maximum there.", "The values leave out spin–orbit coupling.", "The remaining notes are on the crystal's structure and ground state.", "The magnetic orders were compared without spin–orbit coupling, which is strong on Rh, and can change which is lowest.", "r²SCAN can give a metal moments that are too large, or that the real one lacks, and can choose the wrong order."], "caution": "The crystal's structure or ground state is in some doubt; see the notes after the results.", "values": {"mean_charges_e": {"Rh": 0.33, "Pt": -0.15, "Cu": 0.5}, "charges_of_unlike_sites_e": {"Pt1": -0.12, "Pt2": -0.17, "Pt3": -0.16, "Pt4": -0.14, "Pt5": -0.17}, "mean_basin_volumes_Å3": {"Rh": 13.2, "Pt": 15.8, "Cu": 9.9}}, "structure": {"cell": {"a": 3.879, "c": 15.49}, "sites": [["Rh", "1a", 0, 0, 0], ["Pt", "1c", 0.5, 0.5, 0], ["Pt", "1d", 0.5, 0.5, 0.5], ["Pt", "2h", 0.5, 0.5, 0.2522], ["Pt", "4i", 0, 0.5, 0.1276], ["Pt", "4i", 0, 0.5, 0.3758], ["Cu", "1b", 0, 0, 0.5], ["Cu", "2g", 0, 0, 0.2519]], "relaxed_in": "r²SCAN", "starting_structure": "a calculated one from the Alexandria database"}, "ground_state": {"method": "r²SCAN", "program": "our DFT code", "energy_above_hull_meV_per_atom": 5, "magnetic_order": "ferromagnetic", "kind_of_order_is_decided_in_this_method": false}, "notes_on_the_results": {"notes": ["The remaining notes are on the crystal's structure and ground state.", "The magnetic order is undecided, since the lowest states are too close to rank with confidence."]}, "run_times": {"this_property": ["Our DFT code, r²SCAN single point with Bader charges (16 atoms, 1,152 k-points, spin-polarised): 5.2 min on 16 vCPUs (Intel Xeon)."]}}